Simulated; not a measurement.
{"subject": "Diffusion of B along the coincidence interface of Mo(110) with TiN(001)", "series": ["Solutes and the host's own atoms diffusing along the coincidence interface of Mo(110) with TiN(001), in which the moving element changes", "Diffusion of B along interfaces of Mo (bcc), in which the liner or cap changes"], "method": "Plane-wave PAW r²SCAN, at a cutoff of 510 eV, with no spin–orbit coupling, zero-point energy, tunnelling or entropy. The periodic cell has 150 sites and one defect, 8.2 Å from its images. Its size is fixed, as are the atoms at its second interface, 13.4 Å away through the Mo and 8.8 Å on the other side. The perfect crystal's cell has 128 sites, and meshes that are about as dense. A learned potential proposed the defect's forms and the hops between them, some of several atoms at once, from 4.5 Å into the Mo, where heights are negative, to 1.0 Å beyond the interface. The guest wasn't tried on the sites of the TiN or inside that, where it may lie lower. An optimiser of ours then relaxed on r²SCAN's forces the forms that might be lowest, and the forms and saddles of the lowest routes, aiming at 0.03 eV/Å, on 5 k-points and with a Gaussian smearing of 0.25 eV. Those runs had no spin. Hops in which atoms pass from site to site in a ring round the cell were left out. Each relaxed hop was traced from end to end, in steps that move no atom by more than about 1 Å, so a short one may have no points but its ends and its top. No frequencies were calculated. Each energy is a single point on 30 k-points, with a search for lower electronic states, extrapolated from a smearing of 0.15 eV. There the program solves a few k-points and interpolates to the rest, and the search's trials take a coarser mesh. The other methods are such single points on r²SCAN's deciding structures, on 30 k-points, scaled to their own volume of Mo: PBEsol (480 eV, lengths × 0.9932) and RPBE (480 eV, lengths × 1.008). Lengths, charges and moments are r²SCAN's. A route is a chain of hops that carries B on without end, at least partly along the named direction, and its migration barrier is its highest point over that defect's lowest form. Each activation energy counts from the lowest state in its own cell, so where the interface binds the mover it can have a higher one than the crystal and still carry more. An activation energy adds the cost of forming that defect from the lowest state of B in the same cell, with the host's atoms taken from or given to the perfect crystal. B was made to travel only as an interstitial.", "known_errors": "In random cases without a gap, a second search, twice as hard and on another potential, changed the easiest direction's value by 0.03 eV on average (2% of the mean value), and by over 0.1 eV in 4 of 32, and the other direction's by 0.02 eV on average (1% of the mean value), and by over 0.1 eV in 3 of 32. In tests, mostly of metals' grain boundaries, a new search in a cell of about twice the area changed the easiest direction's value by 0.15 eV on average (8% of the mean value), and by over 0.1 eV in 7 of 12, and the other direction's by 0.13 eV on average (6% of the mean value), and by over 0.1 eV in 3 of 11. One ordered boundary or interface at 0 K isn't a real one, which is more disordered and has many routes.", "lab_check": "This sort missed its lab check, of activation energies along wires' interfaces. Differences between liners or caps were off by 0.39 eV, or 128% of their measured size. Real liners and caps are often amorphous, and ours are crystals.", "clean_interface": {"method": "r²SCAN", "surface_cells_of_wire_and_partner": [12, 10], "angle_between_their_shortest_lattice_vectors_deg": 26.2, "wire_strain_percent": 0, "partner_principal_strains_percent": [-1.9, -4.1], "wire_thickness_A": 13.4, "partner_thickness_A": 8.8, "wire_atoms_in_a_full_layer": 12, "wire_atoms_added_at_the_interface": -2, "wires_outer_layers": [{"atoms": 10, "spacing_from_the_partners_first_layer_A": 2.15}], "pairs_across_the_interface": {"Mo-N": {"shortest_A": 2.19, "within_2.7_A": {"pairs_per_nm2": 11.9, "mean_A": 2.21}}, "Mo-Ti": {"shortest_A": 2.7, "within_3.77_A": {"pairs_per_nm2": 47.5, "mean_A": 2.96}}}, "work_of_parting_one_layer_within_the_wire_J_m2": 5.0, "found_by": "learned potentials' searches over translations and the number of the wire's atoms, with the lowest forms relaxed in r²SCAN. The orientation and termination were chosen, and the interface was kept sharp."}, "in_the_perfect_crystal": [{"defect": "B on a site", "searched": {"PET-MAD": {"starts": 5, "forms": 1}, "r²SCAN": {"forms": 1}}, "forms": [{"form": "A", "B": {"neighbours_A": {"Mo": [2.45, 2.46, 2.46, 2.47, 2.63]}, "next_atom_beyond_those_A": 3.0, "Voronoi_volume_A3": 14.9, "from_the_nearest_Mo_site_A": 0.48, "Bader_charge_e": -0.77}, "over_the_lowest_form_eV": {"r²SCAN": 0.0}}], "lowest_form_over_the_lowest_state_of_B_here_eV": {"r²SCAN": 0.35, "PBEsol": 0.19, "RPBE": 0.39}}, {"defect": "B as an interstitial", "searched": {"PET-MAD": {"starts": 18, "forms": 2, "paths": 10}, "r²SCAN": {"forms": 1, "paths": 1}}, "forms": [{"form": "A", "B": {"neighbours_A": {"Mo": [1.98, 1.98, 2.2, 2.2, 2.21, 2.21]}, "next_atom_beyond_those_A": 3.53, "Voronoi_volume_A3": 9.6, "Bader_charge_e": -1.09}, "over_the_lowest_form_eV": {"r²SCAN": 0.0}}], "lowest_form_over_the_lowest_state_of_B_here_eV": {"r²SCAN": 0.0, "PBEsol": 0.0, "RPBE": 0.0}, "main_hops": [{"hop": 1, "between_forms": ["A", "A"], "atoms_that_move_A": [["B", 1.58]], "B_at_the_top": {"neighbours_A": {"Mo": [2.04, 2.04, 2.04, 2.04]}, "next_atom_beyond_those_A": 2.77, "Voronoi_volume_A3": 10.5, "Bader_charge_e": -0.88}, "top_over_its_two_ends_eV": {"r²SCAN": [1.28, 1.28]}, "top_over_the_lowest_form_eV": {"r²SCAN": 1.28}}], "lowest_route_in_any_direction": {"hops_in_a_repeat": 2, "repeat_A": 3.15, "highest_hop": 1, "migration_barrier_eV": {"r²SCAN": 1.28, "PBEsol": 1.24, "RPBE": 1.2}}}], "at_the_interface": [{"defect": "B on a site", "searched": {"PET-MAD": {"starts": 27, "forms": 11}, "r²SCAN": {"forms": 1}}, "forms": [{"form": "A", "B": {"height_A": -1.52, "neighbours_A": {"Mo": [2.24, 2.31, 2.32, 2.35, 2.41, 2.45], "Ti": [2.37]}, "next_atom_beyond_those_A": 3.26, "Voronoi_volume_A3": 13.0, "from_the_nearest_Mo_site_A": 1.43, "Bader_charge_e": -1.12}, "over_the_lowest_form_eV": {"r²SCAN": 0.0}}], "lowest_form_over_the_lowest_state_of_B_here_eV": {"r²SCAN": 2.08, "PBEsol": 2.26, "RPBE": 1.88}}, {"defect": "B as an interstitial", "searched": {"PET-MAD": {"starts": 192, "forms": 47, "paths": 260}, "r²SCAN": {"forms": 7, "paths": 9, "further_tops_looked_at": 3}}, "forms": [{"form": "A", "B": {"height_A": -1.66, "neighbours_A": {"Mo": [2.29, 2.29, 2.34, 2.34, 2.38, 2.38, 2.7, 2.7], "Ti": [2.43]}, "next_atom_beyond_those_A": 3.41, "Voronoi_volume_A3": 11.0, "Bader_charge_e": -1.2}, "over_the_lowest_form_eV": {"r²SCAN": 0.0}}, {"form": "B", "B": {"height_A": -1.42, "neighbours_A": {"Mo": [2.16, 2.16, 2.35, 2.35, 2.41, 2.42], "Ti": [2.25]}, "next_atom_beyond_those_A": 3.23, "Voronoi_volume_A3": 11.0, "Bader_charge_e": -1.22}, "over_the_lowest_form_eV": {"r²SCAN": 0.66}}, {"form": "C", "B": {"height_A": -1.4, "neighbours_A": {"Mo": [2.15, 2.15, 2.26, 2.33, 2.43, 2.47], "Ti": [2.27]}, "next_atom_beyond_those_A": 3.15, "Voronoi_volume_A3": 10.9, "Bader_charge_e": -1.19}, "over_the_lowest_form_eV": {"r²SCAN": 0.86}}, {"form": "D", "B": {"height_A": -1.36, "neighbours_A": {"Mo": [2.12, 2.13, 2.2, 2.27, 2.39, 2.65], "Ti": [2.28]}, "next_atom_beyond_those_A": 3.09, "Voronoi_volume_A3": 10.7, "Bader_charge_e": -1.15}, "over_the_lowest_form_eV": {"r²SCAN": 1.48}}, {"form": "E", "B": {"height_A": -1.18, "neighbours_A": {"Mo": [2.1, 2.11, 2.16, 2.2, 2.24], "Ti": [2.18]}, "next_atom_beyond_those_A": 3.05, "Voronoi_volume_A3": 10.2, "Bader_charge_e": -1.16}, "over_the_lowest_form_eV": {"r²SCAN": 1.59}}], "lowest_form_over_the_lowest_state_of_B_here_eV": {"r²SCAN": 0.0, "PBEsol": 0.0, "RPBE": 0.0}, "main_hops": [{"hop": 1, "between_forms": ["D", "E"], "atoms_that_move_A": [["B", 0.36]], "B_at_the_top": {"height_A": -1.18, "neighbours_A": {"Mo": [2.1, 2.11, 2.16, 2.2, 2.24], "Ti": [2.18]}, "next_atom_beyond_those_A": 3.05, "Voronoi_volume_A3": 10.2, "Bader_charge_e": -1.16}, "top": "Its higher end, as no barrier was found between the two.", "top_over_its_two_ends_eV": {"r²SCAN": [0.11, 0.0]}, "top_over_the_lowest_form_eV": {"r²SCAN": 1.59}}, {"hop": 2, "between_forms": ["D", "E"], "atoms_that_move_A": [["B", 2.7], ["Mo", 0.81]], "B_at_the_top": {"height_A": -2.18, "neighbours_A": {"Mo": [2.08, 2.08, 2.11, 2.11, 2.46, 2.47]}, "next_atom_beyond_those_A": 3.07, "Voronoi_volume_A3": 11.1, "Bader_charge_e": -0.84}, "top_over_its_two_ends_eV": {"r²SCAN": [1.19, 1.07]}, "top_over_the_lowest_form_eV": {"r²SCAN": 2.66}}, {"hop": 3, "between_forms": ["C", "E"], "atoms_that_move_A": [["B", 2.73]], "B_at_the_top": {"height_A": -1.36, "neighbours_A": {"Mo": [2.06, 2.07, 2.18]}, "next_atom_beyond_those_A": 2.49, "Voronoi_volume_A3": 12.1, "Bader_charge_e": -0.83}, "top_over_its_two_ends_eV": {"r²SCAN": [2.37, 1.64]}, "top_over_the_lowest_form_eV": {"r²SCAN": 3.23}}, {"hop": 4, "between_forms": ["B", "C"], "atoms_that_move_A": [["B", 3.03]], "B_at_the_top": {"height_A": -1.45, "neighbours_A": {"Mo": [2.06, 2.07]}, "next_atom_beyond_those_A": 2.29, "Voronoi_volume_A3": 12.6, "Bader_charge_e": -0.84}, "top_over_its_two_ends_eV": {"r²SCAN": [2.58, 2.38]}, "top_over_the_lowest_form_eV": {"r²SCAN": 3.24}}], "lowest_route_along_[-111]": {"hops_in_a_repeat": 6, "repeat_A": {"[-111]": 10.0, "[1-12]": 10.29}, "highest_hop": 4, "migration_barrier_eV": {"r²SCAN": 3.24, "PBEsol": 3.28, "RPBE": 3.03}}, "lowest_route_along_[1-12]": {"hops_in_a_repeat": 6, "repeat_A": {"[-111]": 10.0, "[1-12]": 10.29}, "highest_hop": 4, "migration_barrier_eV": {"r²SCAN": 3.24, "PBEsol": 3.28, "RPBE": 3.03}}}], "result": {"in the perfect crystal": {"carried_in_r²SCAN_by": "B as an interstitial", "activation_energy_eV": {"r²SCAN": 1.28, "PBEsol": 1.24, "RPBE": 1.2}}, "along [-111]": {"carried_in_r²SCAN_by": "B as an interstitial", "activation_energy_eV": {"r²SCAN": 3.24, "PBEsol": 3.28, "RPBE": 3.03}}, "along [1-12]": {"carried_in_r²SCAN_by": "B as an interstitial", "activation_energy_eV": {"r²SCAN": 3.24, "PBEsol": 3.28, "RPBE": 3.03}}, "segregation_energy_eV_negative_if_bound": {"r²SCAN": -4.02, "PBEsol": -4.07, "RPBE": -3.69}, "easiest_top_over_the_lowest_state_in_the_perfect_crystal_eV": {"r²SCAN": -0.79, "PBEsol": -0.79, "RPBE": -0.66}, "easiest_direction_less_the_perfect_crystal_eV": {"r²SCAN": 1.95, "PBEsol": 2.04, "RPBE": 1.83}, "agreement": "The methods agree on the sign. In r²SCAN, PBEsol and RPBE the activation energy is higher along the interface. They span 0.21 eV, or 10% of the largest.", "with_the_segregation_energy_counted": {"about": "That difference plus the segregation energy is the change in the activation energy of the flux of B, while it's dilute and in equilibrium with the perfect crystal. A strongly bound one soon fills its sites, and then gains less.", "easiest_direction_less_the_perfect_crystal_eV": {"r²SCAN": -2.07, "PBEsol": -2.02, "RPBE": -1.86}, "agreement": "The methods agree on the sign. In r²SCAN, PBEsol and RPBE that flux has a lower activation energy along the interface. They span 0.21 eV, or 10% of the largest."}, "log10_rates": {"about": "The common logarithm of (kT/h) exp(−E/kT), per second, with that activation energy as E. The prefactor is assumed, and entropies and correlation are left out, so it may be off by a few powers of ten.", "at_100_C": {"easiest direction": {"r²SCAN": -30.9, "PBEsol": -31.4, "RPBE": -28.0, "spread": 3.4}, "perfect crystal": {"r²SCAN": -4.4, "PBEsol": -3.9, "RPBE": -3.3, "spread": 1.1}}, "at_400_C": {"easiest direction": {"r²SCAN": -11.1, "PBEsol": -11.4, "RPBE": -9.5, "spread": 1.9}, "perfect crystal": {"r²SCAN": 3.6, "PBEsol": 3.9, "RPBE": 4.2, "spread": 0.6}}}}, "structures": {"of": "B as an interstitial, at the interface, relaxed in r²SCAN", "cell_A": [[8.1857, 0.0, 0.0], [1.819, 10.29, 0.0], [0.0, 0.0, 22.2019]], "interface_at_z_A": 11.1, "symbols": "Mo Mo Mo Mo Mo Mo Mo Mo Mo Mo Mo Mo Ti N Ti N Ti N Ti N Ti N Ti N Ti N Ti N Ti N Ti N Mo Mo Mo Mo Mo Mo Mo Mo Mo Mo Mo Mo Mo Mo Mo Mo Mo Mo Mo Mo Mo Mo Mo Mo Mo Mo Mo Mo Mo Mo Mo Mo Mo Mo Mo Mo Mo Mo Mo Mo Mo Mo Mo Mo Mo Mo Mo Mo Mo Mo Mo Mo Mo Mo Mo Mo Mo Mo Ti N Ti N Ti N Ti N Ti N Ti N Ti N Ti N Ti N Ti N Ti N Ti N Ti N Ti N Ti N Ti N Ti N Ti N Ti N Ti N Ti N Ti N Ti N Ti N Ti N Ti N Ti N Ti N Ti N Ti N B", "lowest_form_A": [[7.68, 1.22, 21.23], [2.3, 1.41, 21.02], [1.3, 3.85, 21.28], [8.7, 6.45, 21.28], [5.03, 1.29, 21.18], [4.08, 3.93, 20.91], [3.11, 6.45, 21.2], [2.32, 9.08, 21.23], [6.89, 3.86, 21.2], [5.91, 6.38, 20.91], [4.97, 9.02, 21.18], [7.7, 8.9, 21.02], [1.99, 4.15, 18.68], [8.09, 4.12, 18.71], [8.17, 2.11, 18.73], [6.09, 2.06, 18.51], [6.17, 0.06, 18.63], [4.09, 0.01, 18.45], [1.83, 8.19, 18.73], [7.98, 8.29, 18.67], [8.01, 6.15, 18.68], [5.99, 6.21, 18.71], [6.02, 4.1, 18.63], [4.01, 4.09, 18.71], [4.03, 2.01, 18.58], [2.02, 2.01, 18.67], [3.83, 10.24, 18.63], [8.18, 0.01, 18.63], [5.96, 8.29, 18.58], [3.91, 8.24, 18.51], [3.98, 6.2, 18.63], [1.91, 6.19, 18.71], [8.63, 10.26, 1.16], [1.37, 0.05, 1.16], [0.46, 2.56, 1.17], [7.7, 5.16, 1.15], [4.09, 0.01, 1.06], [3.18, 2.61, 1.11], [2.3, 5.15, 1.15], [9.54, 7.75, 1.17], [5.88, 2.58, 1.1], [5.0, 5.15, 1.1], [4.12, 7.72, 1.1], [6.82, 7.7, 1.11], [7.71, 9.02, 3.35], [2.28, 9.01, 3.37], [7.72, 1.3, 3.37], [6.81, 3.87, 3.36], [5.0, 9.01, 3.35], [2.29, 1.29, 3.35], [1.36, 3.86, 3.37], [8.64, 6.44, 3.37], [5.0, 1.3, 3.35], [4.1, 3.87, 3.36], [3.18, 6.44, 3.36], [5.9, 6.44, 3.36], [6.81, 7.71, 5.6], [9.52, 7.74, 5.58], [6.82, 0.01, 5.58], [5.92, 2.59, 5.56], [4.08, 7.71, 5.56], [1.36, 0.01, 5.58], [0.48, 2.57, 5.58], [7.72, 5.15, 5.58], [4.09, 0.01, 5.55], [3.19, 2.59, 5.6], [2.27, 5.16, 5.58], [5.0, 5.15, 5.6], [5.89, 6.41, 7.84], [8.64, 6.49, 7.81], [7.66, 9.04, 7.82], [5.04, 1.34, 7.76], [3.09, 6.42, 7.78], [2.26, 9.04, 7.81], [7.73, 1.27, 7.81], [6.91, 3.89, 7.78], [4.96, 8.97, 7.76], [2.33, 1.27, 7.82], [1.35, 3.82, 7.81], [4.1, 3.9, 7.84], [5.77, 4.04, 10.09], [7.88, 5.74, 10.11], [6.26, 8.12, 10.06], [2.12, 4.56, 10.12], [1.6, 7.89, 10.01], [6.41, 0.17, 9.97], [4.22, 6.26, 10.09], [3.59, 10.14, 9.97], [8.4, 2.41, 10.01], [3.75, 2.18, 10.07], [8.1, 4.11, 12.23], [6.04, 4.1, 12.25], [6.1, 2.06, 12.14], [4.03, 2.05, 12.2], [4.09, 0.0, 11.87], [2.04, -0.0, 12.16], [8.01, 8.22, 12.15], [5.97, 8.25, 12.2], [6.01, 6.16, 12.23], [3.96, 6.2, 12.25], [3.99, 4.14, 12.23], [1.96, 4.14, 12.28], [1.99, 2.08, 12.15], [8.15, 2.07, 12.19], [8.18, 0.01, 12.11], [6.14, 0.01, 12.16], [3.9, 8.24, 12.14], [1.85, 8.23, 12.19], [1.9, 6.19, 12.23], [8.04, 6.16, 12.28], [6.04, 4.11, 14.35], [4.0, 4.12, 14.36], [4.04, 2.04, 14.3], [2.0, 2.06, 14.32], [2.05, -0.0, 14.28], [8.18, 0.01, 14.28], [5.96, 8.26, 14.3], [3.91, 8.24, 14.28], [3.96, 6.19, 14.35], [1.91, 6.18, 14.37], [1.96, 4.12, 14.37], [8.09, 4.12, 14.37], [8.15, 2.06, 14.3], [6.09, 2.06, 14.28], [6.13, 0.01, 14.28], [4.09, 0.01, 14.24], [1.85, 8.24, 14.3], [8.0, 8.24, 14.32], [8.04, 6.18, 14.37], [6.0, 6.18, 14.36], [3.99, 4.11, 16.53], [1.95, 4.12, 16.53], [1.99, 2.05, 16.51], [8.14, 2.06, 16.49], [8.18, 0.01, 16.48], [6.14, 0.01, 16.45], [3.9, 8.25, 16.45], [1.86, 8.24, 16.49], [1.9, 6.19, 16.52], [8.05, 6.18, 16.53], [8.1, 4.11, 16.51], [6.05, 4.12, 16.5], [6.1, 2.05, 16.45], [4.04, 2.06, 16.45], [4.09, 0.01, 16.44], [2.04, 0.01, 16.45], [8.01, 8.25, 16.51], [5.95, 8.24, 16.45], [6.0, 6.19, 16.53], [3.95, 6.18, 16.5], [4.09, 0.01, 9.44]], "top_of_the_easiest_route_A": [[7.68, 1.22, 21.23], [2.3, 1.41, 21.02], [1.3, 3.85, 21.28], [8.7, 6.45, 21.28], [5.03, 1.29, 21.18], [4.08, 3.93, 20.91], [3.11, 6.45, 21.2], [2.32, 9.08, 21.23], [6.89, 3.86, 21.2], [5.91, 6.38, 20.91], [4.97, 9.02, 21.18], [7.7, 8.9, 21.02], [1.99, 4.15, 18.68], [8.09, 4.12, 18.71], [8.17, 2.11, 18.73], [6.09, 2.06, 18.51], [6.17, 0.06, 18.63], [4.09, 0.01, 18.45], [1.83, 8.19, 18.73], [7.98, 8.29, 18.67], [8.01, 6.15, 18.68], [5.99, 6.21, 18.71], [6.02, 4.1, 18.63], [4.01, 4.09, 18.71], [4.03, 2.01, 18.58], [2.02, 2.01, 18.67], [3.83, 10.24, 18.63], [8.18, 0.01, 18.63], [5.96, 8.29, 18.58], [3.91, 8.24, 18.51], [3.98, 6.2, 18.63], [1.91, 6.19, 18.71], [8.63, 10.26, 1.15], [1.37, 0.05, 1.16], [0.46, 2.56, 1.17], [7.7, 5.16, 1.15], [4.09, 0.01, 1.06], [3.18, 2.61, 1.11], [2.31, 5.15, 1.15], [9.55, 7.75, 1.17], [5.88, 2.58, 1.1], [5.0, 5.16, 1.09], [4.12, 7.73, 1.1], [6.82, 7.7, 1.11], [7.73, 9.02, 3.34], [2.29, 9.02, 3.37], [7.73, 1.3, 3.36], [6.82, 3.88, 3.35], [5.02, 9.01, 3.35], [2.3, 1.3, 3.35], [1.37, 3.87, 3.36], [8.65, 6.44, 3.36], [5.0, 1.3, 3.35], [4.1, 3.88, 3.35], [3.19, 6.45, 3.35], [5.91, 6.44, 3.34], [6.84, 7.72, 5.58], [9.56, 7.75, 5.58], [6.84, 0.01, 5.58], [5.91, 2.59, 5.55], [4.1, 7.72, 5.55], [1.38, 0.02, 5.58], [0.47, 2.58, 5.57], [7.73, 5.17, 5.56], [4.12, 0.01, 5.54], [3.2, 2.6, 5.57], [2.28, 5.16, 5.58], [5.0, 5.17, 5.58], [5.9, 6.41, 7.81], [8.67, 6.49, 7.82], [7.75, 9.02, 7.78], [5.05, 1.36, 7.81], [3.12, 6.44, 7.77], [2.32, 9.07, 7.84], [7.73, 1.31, 7.79], [6.85, 3.94, 7.73], [5.06, 8.94, 7.74], [2.36, 1.26, 7.75], [1.32, 3.84, 7.81], [4.08, 3.9, 7.82], [5.68, 4.12, 10.07], [7.77, 5.84, 10.11], [6.33, 8.17, 10.07], [2.16, 4.54, 10.07], [1.67, 7.87, 9.99], [6.22, 0.17, 9.98], [4.23, 6.31, 10.09], [4.12, 9.82, 10.03], [7.89, 2.65, 10.05], [3.79, 2.02, 10.02], [8.1, 4.13, 12.26], [6.0, 4.11, 12.27], [6.05, 2.07, 12.15], [3.99, 2.05, 12.21], [4.11, 0.0, 12.12], [2.06, -0.03, 12.19], [8.03, 8.23, 12.18], [6.0, 8.23, 12.22], [6.0, 6.16, 12.24], [3.95, 6.19, 12.26], [3.95, 4.12, 12.22], [1.94, 4.12, 12.25], [1.94, 2.05, 11.93], [8.1, 2.08, 12.2], [8.21, 0.03, 11.84], [6.17, 0.01, 12.18], [3.9, 8.21, 12.21], [1.86, 8.24, 12.18], [1.89, 6.18, 12.18], [8.04, 6.16, 12.28], [6.02, 4.11, 14.36], [3.98, 4.12, 14.36], [4.02, 2.05, 14.3], [1.98, 2.06, 14.31], [2.03, 0.01, 14.28], [8.18, 0.01, 14.28], [5.97, 8.25, 14.32], [3.91, 8.24, 14.31], [3.95, 6.18, 14.36], [1.9, 6.18, 14.35], [1.95, 4.11, 14.36], [8.08, 4.12, 14.37], [8.14, 2.05, 14.29], [6.08, 2.06, 14.29], [6.16, 0.01, 14.28], [4.09, 0.0, 14.26], [1.85, 8.25, 14.3], [8.0, 8.24, 14.33], [8.04, 6.17, 14.37], [6.0, 6.18, 14.37], [3.99, 4.11, 16.53], [1.94, 4.12, 16.53], [1.98, 2.05, 16.52], [8.14, 2.06, 16.49], [8.18, 0.01, 16.5], [6.14, 0.01, 16.45], [3.89, 8.25, 16.45], [1.86, 8.24, 16.49], [1.9, 6.19, 16.52], [8.05, 6.18, 16.54], [8.1, 4.11, 16.5], [6.04, 4.12, 16.5], [6.1, 2.05, 16.46], [4.04, 2.06, 16.45], [4.09, 0.01, 16.44], [2.04, 0.01, 16.45], [8.01, 8.25, 16.51], [5.96, 8.24, 16.46], [6.0, 6.18, 16.54], [3.95, 6.18, 16.5], [9.28, 1.16, 9.65]]}, "run_times": ["search for forms and paths on the learned potential PET-MAD, 17 runs (128 to 151 atoms): 2 to 575 s each on 8 vCPUs (AMD EPYC, Intel Xeon).", "search for forms and paths on the learned potential PET-MAD (151 atoms): 3,017 s on 16 vCPUs (AMD EPYC).", "force constants on the learned potential PET-MAD, from which DFT's optimiser starts, 8 runs (150 to 151 atoms): 33 to 111 s each on 8 vCPUs (AMD EPYC, Intel Xeon).", "r²SCAN relaxations of forms, paths and saddles in the DFT code, 12 runs (150 to 151 atoms): 11 to 136 s each on one H100.", "r²SCAN single point, with a search for lower electronic states, in the DFT code, 12 runs (128 to 151 atoms): 34 to 53 s each on one H100.", "PBEsol stresses of the perfect crystal, for its lattice, in the DFT code (1 atoms): 5 s on 16 vCPUs (AMD EPYC).", "PBEsol single point, with a search for lower electronic states, in the DFT code, 7 runs (128 to 151 atoms): 25 to 30 s each on one H100.", "RPBE stresses of the perfect crystal, for its lattice, in the DFT code (1 atoms): 4 s on 16 vCPUs (AMD EPYC).", "RPBE single point, with a search for lower electronic states, in the DFT code, 7 runs (128 to 151 atoms): 18 to 42 s each on one H100.", "r²SCAN single point, with a search for lower electronic states, in the DFT code (150 atoms): 44 s on one H200.", "PBEsol single point, with a search for lower electronic states, in the DFT code (150 atoms): 24 s on one H200.", "RPBE single point, with a search for lower electronic states, in the DFT code (150 atoms): 27 s on one H200.", "r²SCAN relaxations of forms, paths and saddles in the DFT code, 3 runs (128 to 129 atoms): 815 to 1,169 s each on 8 vCPUs (Intel Xeon).", "r²SCAN single point, with a search for lower electronic states, in the DFT code (128 atoms): 387 s on 16 vCPUs (AMD EPYC).", "PBEsol single point, with a search for lower electronic states, in the DFT code (128 atoms): 217 s on 16 vCPUs (AMD EPYC).", "RPBE single point, with a search for lower electronic states, in the DFT code (128 atoms): 160 s on 16 vCPUs (AMD EPYC)."]}